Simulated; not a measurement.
{"formula": "RbNaAl2Br8", "space_group": "R-3", "property": "relaxed structure and formation energy", "method": {"name": "r²SCAN+rVV10", "program": "dft"}, "notes": ["A learned potential took the relaxation's first steps, and DFT finished it. No distortion of lower symmetry was looked for, except any that an order of spins or orbitals brings, so the crystal may be unstable against one.", "The hull is built from a list of measured and predicted phases of these elements, in the same method. Most of those were relaxed by a learned potential and then loosely by DFT, which in a few left the potential's cell as it was.", "A label such as Br1 counts that element's sites, in the structure's order.", "The formation energy is relative to bcc Rb, bcc Na, fcc Al and solid Br₂.", "Our list of phases has no other structure of this formula, so none was compared.", "The gap of a halide in r²SCAN+rVV10 is typically 25 to 35% too narrow, by our tests."], "structure": {"cell": {"a": 6.745, "c": 28.759}, "sites": [["Rb", "3a", 0, 0, 0], ["Na", "3b", 0, 0, 0.5], ["Al", "6c", 0, 0, 0.2521], ["Br", "6c", 0, 0, 0.3322], ["Br", "18f", -0.0032, 0.3535, 0.4398]], "relaxed_in": "r²SCAN+rVV10", "before_relaxation": {"source": "a calculated one from the Alexandria database", "space_group": "R-3", "cell": {"a": 6.978, "c": 30.472}, "sites": [["Rb", "3a", 0, 0, 0], ["Na", "3b", 0, 0, 0.5], ["Al", "6c", 0, 0, 0.2508], ["Br", "6c", 0, 0, 0.3271], ["Br", "18f", 0.0069, 0.3586, 0.4396]]}}, "values": {"formation_energy_eV_per_atom": -1.532, "energy_above_hull_meV_per_atom": 0, "cohesive_energy_eV_per_atom": 3.31, "band_gap_eV": 4.98, "gap_is_direct": false, "least_direct_gap_eV": 5.0, "density_g_per_cm3": 3.52, "volume_Å3_per_atom": 31.48, "magnetic_order": "none", "dimensions_of_bonding": 3, "is_polar": false, "nearest_neighbours_Å": {"Al–Br": 2.3, "Na–Br": 2.96, "Rb–Br": 3.75}, "neighbours": {"Rb": "12 Br (6 at 3.75 and 6 at 3.89 Å) [RbBr₁₂ cuboctahedron]", "Na": "6 Br at 2.96 Å [NaBr₆ octahedron]", "Al": "4 Br (1 at 2.30 and 3 at 2.31 Å) [AlBr₄ tetrahedron]", "Br1": "1 Al at 2.30 Å and 3 Rb at 3.89 Å", "Br2": "1 Al at 2.31 Å, 1 Na at 2.96 Å and 1 Rb at 3.75 Å"}, "lowest_mixture_of_other_formulas": [{"formula": "NaAlBr4", "space_group": "Pnma", "share_of_atoms": 0.5, "formation_energy_eV_per_atom": -1.466, "structure_is_from": "the Materials Project"}, {"formula": "RbAlBr4", "space_group": "P2/c", "share_of_atoms": 0.5, "formation_energy_eV_per_atom": -1.587, "structure_is_by_analogy": true}], "energy_above_that_mixture_meV_per_atom": -6}, "notes_on_the_results": {"notes": ["Through its 6 Br, Na shares corners with 6 Al. Through its 4 Br, Al shares corners with 3 Na. That count leaves out Rb.", "No moments survive from a start with parallel spins.", "The band gap is indirect, from a point near k = (0.19, 0.35, 1.14) to Γ. The least direct gap lies at Γ. Here k is in the reciprocal axes of the conventional cell."], "on_the_method": {"known_error": "On compounds with a large volume per atom in our tests, it missed measured formation enthalpies by 0.06 eV per atom and volumes by 1.7% on average. Its competing phases and elements may have used any of our builds. Put on one zero, their energies agreed within 0.13 meV per atom in nine of ten, but about one magnetic run in fifty ended in another state."}}, "run_times": {"relaxation_and_ground_state": ["The learned potential PET-MAD, first guess at the structure, which DFT may not use (12 atoms): 11 s on 4 vCPUs (Intel Xeon).", "r²SCAN+rVV10 single point, 2 runs (12 atoms): 13 s (25 k-points, spin-polarised) and 13 s (108 k-points) on 4 vCPUs (Intel Xeon).", "r²SCAN+rVV10 relaxation (12 atoms, 25 k-points, 6 steps): 10 s on 16 vCPUs (Intel Xeon).", "r²SCAN+rVV10 single point with band energies, 2 runs (12 atoms, 32 k-points): 7 s (bands at 50 k-points) and 10 s (bands at 33 k-points) on 16 vCPUs (Intel Xeon).", "Together these used 9.7 vCPU-minutes."]}}